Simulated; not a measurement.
{"formula": "SrS", "space_group": "Fm-3m", "property": "point defect", "of": {"defect": "interstitial S"}, "method": {"name": "DD-RSH-CAM supercell at one k-point, with the atoms held where r²SCAN+rVV10 left them after a search in PBEsol, and corrected for its size", "program": "VASP 6.6.1, with our DFT code for the band gap and the permittivities, and pydefect 0.10.1 for the correction", "known_error": "This sort of defect wasn't checked systematically, but donors' levels deeper than 0.1 eV were 0.4 eV from measured ones on average, and anion vacancies' 0.2 eV."}, "notes": ["Charges from +2 to −2 were calculated, in a supercell of 54 atoms whose images lie 12.8 Å apart. There, at one mean-value k-point, away from Γ, VASP relaxed 13 defect structures with PBEsol, and then, with r²SCAN+rVV10, the best at each charge that the defect held. A relaxation stops, often at its first step in the second functional, once it is predicted to gain under 4 meV more in the first or 8 meV in the second, and that gain is counted. One that runs out of steps may have up to 50 meV left. The size correction (after Kumagai and Oba) uses a static permittivity of 10.2.", "Each charge's spin was chosen at a k-point that splits degenerate levels, and in PBEsol unless another came close there, so a higher one may be the true one. Only the nearest neighbours are listed, so longer bonds may be left out.", "The remaining notes are on the crystal's structure and ground state.", "The gap in r²SCAN+rVV10 is typically 20 to 30% too narrow, by our tests."], "caution": "Some of these results are doubtful; see the notes after them.", "values": {"host_band_gap_eV": 4.27, "stable_charges": [2, 1, 0, -2], "transition_levels": [{"charges": "+2/+1", "above_valence_band_eV": 0.52, "below_conduction_band_eV": 3.75}, {"charges": "+1/0", "above_valence_band_eV": 0.68, "below_conduction_band_eV": 3.59}, {"charges": "0/-2", "above_valence_band_eV": 3.94, "below_conduction_band_eV": 0.33}]}, "structure": {"cell": {"a": 6.016}, "sites": [["Sr", "4a", 0, 0, 0], ["S", "4b", 0.5, 0.5, 0.5]], "relaxed_in": "r²SCAN+rVV10", "starting_structure": "a measured one from the Crystallography Open Database"}, "ground_state": {"method": "r²SCAN+rVV10", "program": "our DFT code", "energy_above_hull_meV_per_atom": 0, "magnetic_order": "none"}, "notes_on_the_results": {"notes": ["VASP then ran DD-RSH-CAM on six of the defect's structures and on the perfect cell, with the atoms held. Those are the states that were stable in r²SCAN or might become so, and the hybrid hasn't tested any other charge. The valence-band top is the perfect cell's highest level, moved by r²SCAN's step from its k-point to the true top, and the gap of 4.3 eV is DD-RSH-CAM's by our DFT code. DD-RSH-CAM's share of exact exchange falls from 100% at short range to 23% at long range, which is the inverse of the crystal's electronic permittivity, and is half way between at 0.4 Å.", "As the Fermi level rises through the gap, the defect's charge goes from +2 to +1, then 0, then −2. (+2/+1) lies 0.52 eV above the valence-band top and 3.75 eV below the conduction-band bottom. (+1/0) lies 0.68 eV above the valence-band top and 3.59 eV below the conduction-band bottom. (0/−2) lies 3.94 eV above the valence-band top and 0.33 eV below the conduction-band bottom. It takes more than one electron at once (negative U), and there the charge −1 lies 0.43 eV higher.", "Counting from the valence-band top, the study from r²SCAN+rVV10's energies, in HSE06's gap of 3.4 eV, has (+2/+1) at 0.07 eV; (+1/0) at 0.39 eV; (0/−2) at 3.32 eV. That puts (+2/+1) 3.38 eV, (+1/0) 3.05 eV and (0/−2) 0.13 eV below HSE06's conduction-band bottom.", "At a charge of −2, it has 4 Sr at 2.66 Å and 4 S at 3.01 to 3.05 Å. At a charge of 0, it has 1 S at 2.07 Å, and one S atom has moved 0.9 Å away from it. At a charge of +1, with one unpaired electron and 71% of the atoms' spin on two S, it has 1 S at 2.04 Å, and one S atom has moved 0.9 Å away from it. At a charge of +2, it has 3 S at 2.24 to 2.49 Å and 1 Sr at 2.66 Å, and one Sr atom has moved 0.8 Å away from it.", "At a charge of +1, DD-RSH-CAM leaves a force of 1.4 eV/Å, net of any in the perfect cell, on an atom, so that state might gain up to some tenths of an eV by relaxing.", "The charge +1 is stable by only 0.08 eV, which is within this method's error, so it may not be stable at all."]}, "run_times": {"this_property": ["Our DFT code, r²SCAN DFPT permittivity and Born charges with their ground state (2 atoms, 6×6×6 k-mesh, further k-points of its own for the field's response): 5 s on 4 vCPUs (AMD EPYC).", "Our DFT code, RPA@r²SCAN dielectric matrix at one q-point with its ground state (2 atoms, 2×2×2 k-mesh, 489 empty bands, 150 eV screening cutoff): 3 s on 4 vCPUs (AMD EPYC).", "Our DFT code, DD-RSH-CAM single point (2 atoms, 6×6×6 k-mesh): 5 s on 16 vCPUs (AMD EPYC).", "Our DFT code, r²SCAN single point, 2 runs (2 atoms): 4 s (9×9×9 k-mesh) and 6 s (6×6×6 k-mesh) on 4 vCPUs (AMD EPYC).", "Our DFT code, r²SCAN single point with band energies, 3 runs (2 atoms): from 4 s (6×6×6 k-mesh, bands at 46 k-points) to 4 s (7×7×7 k-mesh, bands at 4 k-points) on 4 vCPUs (AMD EPYC), summing to 12 s.", "Our DFT code, HSE06 single point (2 atoms, 6×6×6 k-mesh): 4 s on 16 vCPUs (AMD EPYC).", "Our DFT code, r²SCAN DFPT Γ-point phonons, permittivity and Born charges with their ground state (2 atoms, 6×6×6 k-mesh, further k-points of its own for the field's response): 7 s on 4 vCPUs (AMD EPYC).", "pydefect, finite-size charge corrections, 25 runs: 2 to 4 s each on 4 vCPUs, summing to 70 s.", "Its runs, timed or not, include those on the perfect crystal, and the semilocal search for the defect's structures."]}}